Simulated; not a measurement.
{"formula": "BaCu2SnS4", "space_group": "P3_121", "property": "point defect", "of": {"defect": "Al on Sn's site"}, "method": {"name": "HSE06 supercell at one k-point, with the atoms held where r²SCAN left them after a search in PBEsol, and corrected for its size", "program": "VASP 6.6.1, with our DFT code for the band gap and the permittivities, and pydefect 0.10.1 for the correction"}, "notes": ["Charges from +1 to −1 were calculated, in a supercell of 72 atoms whose images lie 11.1 Å apart. There, at one mean-value k-point, away from Γ, VASP relaxed nine defect structures with PBEsol, and then, with r²SCAN, the best at each charge that the defect held. A relaxation stops, often at its first step in the second functional, once it is predicted to gain under 4 meV more in the first or 8 meV in the second, and that gain is counted. One that runs out of steps may have up to 50 meV left. The size correction (after Kumagai and Oba) uses a static permittivity of 11.2 to 11.8 by axis.", "Only the nearest neighbours are listed, so longer bonds may be left out.", "The remaining notes are on the crystal's structure and ground state.", "r²SCAN puts Cu's and Ag's filled d levels too high, so such a compound's gap is typically 0.6 to 1.1 eV too narrow, and can close."], "caution": "Some of these results are doubtful; see the notes after them.", "structure": {"cell": {"a": 6.389, "c": 15.718}, "sites": [["Ba", "3a", 0.4261, 0, "1/3"], ["Cu", "6c", 0.0635, 0.4321, 0.4214], ["Sn", "3b", 0.2945, 0, "5/6"], ["S", "6c", 0.0601, 0.5582, 0.0469], ["S", "6c", 0.1124, 0.7653, 0.502]], "relaxed_in": "r²SCAN", "starting_structure": "a calculated one from the Materials Project"}, "values": {"host_band_gap_eV": 1.6, "stable_charges": [0, -1], "transition_levels": [{"charges": "0/-1", "above_valence_band_eV": null, "below_conduction_band_eV": null}]}, "ground_state": {"method": "r²SCAN", "program": "our DFT code", "energy_above_hull_meV_per_atom": 0, "magnetic_order": "none"}, "notes_on_the_results": {"notes": ["VASP then ran HSE06 on three of the defect's structures and on the perfect cell, with the atoms held. Those are the states that were stable in r²SCAN or might become so, and the hybrid hasn't tested any other charge. The valence-band top is the perfect cell's highest level, moved by r²SCAN's step from its k-point to the true top, and the gap of 1.6 eV is HSE06's by our DFT code. These values leave out spin–orbit coupling, which narrows the ground state's gap by 0.02 eV.", "A carrier is widely spread in the hybrid. In so small a cell its exchange with itself and the size correction then make its level too deep, so that isn't settled. In our tests such acceptors came out 0.15 to 0.35 eV deeper than measured.", "As the Fermi level rises through the gap, the defect's charge goes from 0 to −1. (0/−1) isn't settled, and came out 0.13 eV above the valence-band top and 1.47 eV below the conduction-band bottom. No positive state was found to be stable in the gap (though the crossing (+1/0) lies only 0.24 eV inside the valence band).", "Counting from the valence-band top, the study from r²SCAN's energies, in the same gap, has (0/−1) shallow, about 0.07 eV from the valence-band top by a hydrogen-like model.", "At a charge of −1, it has 4 S at 2.27 Å, where Sn had 4 S at 2.43 Å. At a charge of 0, with one unpaired electron, it has 4 S at 2.27 Å, where Sn had 4 S at 2.43 Å.", "At a charge of 0 a carrier has a wide orbital, which in so small a cell gains up to 0.08 eV too much by exchange with itself, so it may be bound that much less."], "on_the_method": {"known_error": "Only two deep acceptors' levels were checked, which were 0.06 and 0.13 eV deeper than measured."}}, "run_times": {"this_property": ["Our DFT code, HSE06 single point with band energies (24 atoms, 36 k-points, bands at 1 k-point): 5.0 min on 16 vCPUs (AMD EPYC).", "Our DFT code, r²SCAN single point with band energies (24 atoms, 50 k-points, bands at 4 k-points): 34 s on 4 vCPUs (AMD EPYC).", "Our DFT code, r²SCAN DFPT Γ-point phonons, permittivity and Born charges with their ground state (24 atoms, 72 k-points, further k-points of its own for the field's response): 6.9 min on 16 vCPUs (Intel Xeon 6975P-C).", "pydefect, finite-size charge corrections, 10 runs: 2 to 3 s each on 4 vCPUs (AMD EPYC), summing to 28 s.", "Its runs, timed or not, include those on the perfect crystal, and the semilocal search for the defect's structures."]}}